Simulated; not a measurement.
{"formula": "Zr0.5Hf0.5Ge2", "space_group": "Cmcm", "property": "random alloy", "of": {"alloy": "Zr1-xHfxGe2", "x": 0.5}, "method": {"name": "r²SCAN on a special quasirandom cell of 60 atoms, at 0 K and without the entropy of mixing", "program": "The DFT code, and icet 4.0 for the arrangement", "known_error": "We have no test on such alloys, and in our tests on eight alloys of two metals, the mixing energy missed the measured or fitted one by 17 meV per atom on average, and by 48 in Cu–Au."}, "notes": ["Neither end member was found to have moments, and the cell was calculated without spin.", "The distances are means over each shared site's 10 nearest atoms.", "The formation energy is relative to hcp Hf, ω-Zr (lower in r²SCAN than its usual form) and diamond Ge."], "structure": {"cell": {"a": 3.801, "b": 15.121, "c": 3.763}, "sites": [[{"Zr": 0.5, "Hf": 0.5}, "4c", 0, 0.1061, 0.25], ["Ge", "4c", 0, 0.4416, 0.25], ["Ge", "4c", 0, 0.7498, 0.25]], "relaxed_in": "r²SCAN", "starting_structure": "one between the relaxed ZrGe2 and HfGe2, both begun in the structure of ZrGe2, which is a measured one from the Crystallography Open Database"}, "values": {"mixing_energy_meV_per_atom": -0.2, "interaction_parameter_eV_per_shared_site": -0.003, "formation_energy_eV_per_atom": -0.553, "density_g_per_cm3": 8.6, "volume_Å3_per_atom": 18.02, "volume_above_vegards_law_percent": 0.0, "mean_nearest_neighbour_distances_Å": {"Zr–Ge": 2.89, "Hf–Ge": 2.88}}, "ground_state": {"method": "r²SCAN", "program": "dft", "energy_above_hull_meV_per_atom": 0}, "notes_on_the_results": {"notes": ["The mixing energy takes the end members on the cell's own k-points, and would be −0.2 meV per atom with them on their usual meshes. In our tests on small cells of metals, the k-points left errors of up to 4 meV per atom in the mixing energy.", "The structure is the supercell's average, in ZrGe2's symmetry, and the atoms lie up to 0.02 Å from its sites. A learned potential took the relaxation's first steps, and DFT finished it.", "Another structure of this formula, one from OQMD in space group Amm2, is level with the crystal, and has nearly the same volume."]}, "run_times": {"this_property": ["r²SCAN single point, 5 runs (6 atoms): from 6 s (270 k-points, light settings) to 12 s (800 k-points) on 4 vCPUs (AMD EPYC), summing to 43 s.", "r²SCAN relaxation (6 atoms, 360 k-points, 6 steps): 14 s on 4 vCPUs (AMD EPYC).", "r²SCAN single point with band energies, 2 runs (6 atoms, 432 k-points): 8 s (bands at 302 k-points) and 11 s (bands at 1,074 k-points) on 16 vCPUs (AMD EPYC).", "r²SCAN single point with band energies, 2 runs (6 atoms, 432 k-points): 6 s (bands at 24 k-points) and 6 s (bands at 18 k-points) on 4 vCPUs (AMD EPYC).", "The learned potential PET-MAD, first guess at the structure, which DFT may not use (6 atoms): 14 s on 4 vCPUs (AMD EPYC).", "r²SCAN single point, 6 runs (6 atoms): from 7 s (100 k-points, spin-polarised) to 21 s (800 k-points) on 4 vCPUs (AMD EPYC), summing to 83 s.", "r²SCAN single point (60 atoms, 80 k-points): 3.3 min on 16 vCPUs (AMD EPYC).", "r²SCAN relaxation (6 atoms, 384 k-points, 5 steps): 21 s on 4 vCPUs (AMD EPYC).", "r²SCAN relaxation, 2 runs (5 steps): 11 s (6 atoms, 800 k-points) and 3.2 min (60 atoms, 36 k-points) on 16 vCPUs (AMD EPYC).", "r²SCAN single point with band energies (6 atoms, 448 k-points, bands at 330 k-points): 9 s on 16 vCPUs (AMD EPYC).", "The learned potential PET-MAD, relaxations of the shaken end members, with the choice of their supercell, 2 runs: 34 s (60 atoms) and 47 s (90 atoms) on 4 vCPUs (AMD EPYC).", "HSE06 single point with band energies, 2 runs (6 atoms, 189 k-points, bands at 9 k-points): 21 to 23 s each on 16 vCPUs (AMD EPYC).", "icet and the learned potential PET-MAD, search for a special quasirandom structure, and its relaxation to start DFT from (60 atoms): 30 s on 4 vCPUs (AMD EPYC).", "Together these used 2.4 vCPU-hours.", "Its runs, timed or not, include those on its pure end members."]}}